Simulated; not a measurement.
{"formula": "Ca6SeS5", "space_group": "C2/m", "property": "band gap", "method": {"name": "HSE06, without phonons or spin–orbit coupling, but for the values that name the coupling", "program": "dft", "known_error": "In our tests on 150 semiconductors to which it gave 1 to 4 eV, HSE06 missed the measured gap by 0.3 eV on average, and was up to about 1 eV too narrow in ionic ones."}, "notes": ["In our tests on 16 gaps under 4 eV, HSE06 with the coupling was 0.2 eV narrower than measured on average, and it can be 1 eV narrower in an ionic crystal.", "Coordinates of k are in the reciprocal axes of the conventional cell."], "structure": {"cell": {"a": 7.027, "b": 12.169, "c": 7.025, "beta": 109.48}, "sites": [["Ca", "4i", 0.2548, 0, 0.7464], ["Ca", "8j", 0.2461, 0.3303, 0.7476], ["Se", "2a", 0, 0, 0], ["S", "2d", 0, 0.5, 0.5], ["S", "4g", 0, 0.3334, 0], ["S", "4h", 0, 0.166, 0.5]], "relaxed_in": "r²SCAN", "starting_structure": "a calculated one from the Alexandria database"}, "values": {"band_gap_eV": 3.31, "gap_type": "indirect", "valence_top_at": "Γ", "conduction_bottom_at": "zone-boundary point k = (0.5, 0.5, −0.5)", "least_direct_gap_eV": 3.95, "least_direct_gap_at": "zone-boundary point k = (0.5, 0.5, −0.5)", "band_gap_with_spin_orbit_eV": 3.25}, "ground_state": {"method": "r²SCAN", "program": "dft", "energy_above_hull_meV_per_atom": 5, "band_gap_eV": 2.73, "magnetic_order": "none"}, "notes_on_the_results": {"notes": ["The gap with spin–orbit coupling is HSE06's, less the 0.06 eV that the coupling takes from the gap in r²SCAN on this structure."]}, "run_times": {"this_property": ["HSE06 single point (12 atoms, 36 k-points): 17 s on 16 vCPUs (AMD EPYC).", "r²SCAN+SOC single point with band energies (12 atoms, 36 k-points, with a search for the band edges over many further k-points): 15 s on 16 vCPUs (AMD EPYC).", "Together these used 8.5 vCPU-minutes.", "Of these, the runs added for a study of the band edges with spin–orbit coupling (methods run: r²SCAN+SOC) used 4.0 vCPU-minutes.", "A calculation may also rest on runs that weren't added for it."]}}